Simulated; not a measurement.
{"formula": "Ho3Ir3Ga8", "space_group": "Immm", "property": "Mössbauer parameters", "of": {"nucleus": "193Ir"}, "method": {"name": "r²SCAN", "program": "our DFT code", "known_error": "These runs use's own PAW data, which differ from the ground state's."}, "notes": ["Spin–orbit coupling is left out, which can move the gradients at and beside Ir. In our tests it moved some heavy elements' by next to nothing, and Bi's in Bi₂Se₃ by over half.", "The remaining notes are on the crystal's structure and ground state.", "Ho is calculated as trivalent, with its 4f electrons held in the core, so their moment and levels are left out. Its PAW file is pslibrary's, regenerated with an added f projector that was set by agreement with VASP.", "The ground state's values with spin–orbit coupling are our DFT code's without it, plus the changes that VASP finds in r²SCAN, since our DFT code can't add it with our PAW files that hold 4f electrons in the core."], "structure": {"cell": {"a": 4.157, "b": 9.734, "c": 12.258}, "sites": [["Ho", "2a", 0, 0, 0], ["Ho", "4i", 0, 0, 0.3312], ["Ir", "2d", 0.5, 0, 0.5], ["Ir", "4h", 0, 0.2222, 0.5], ["Ga", "8l", 0, 0.2843, 0.1234], ["Ga", "8l", 0, 0.3707, 0.3296]], "relaxed_in": "r²SCAN", "starting_structure": "a calculated one from the Materials Project"}, "values": {"sites": {"Ir1": {"isomer_shift_mm_per_s": 0.04, "quadrupole_splitting_mm_per_s": -1.22, "Vzz_1e21_V_per_m2": -7.9, "asymmetry": 0.17, "Vzz_axis": "along b"}, "Ir2": {"isomer_shift_mm_per_s": -0.36, "quadrupole_splitting_mm_per_s": -1.0, "Vzz_1e21_V_per_m2": -6.46, "asymmetry": 0.2, "Vzz_axis": "along c"}}, "mean_isomer_shift_mm_per_s": -0.22}, "ground_state": {"method": "r²SCAN", "program": "our DFT code", "energy_above_hull_meV_per_atom": 60, "magnetic_order_without_4f_moments": "none"}, "notes_on_the_results": {"notes": ["The parameters are for atoms at rest. Velocities are for the γ ray of 73 keV. The splitting has the sign of eQVzz, for the ground level's tabulated quadrupole moment Q of +751 mb (Stone, IAEA, INDC(NDS)-0833, 2021). A site's number counts its element's sites in the structure's order.", "By Löwdin's projections in our DFT code, Ir1's d orbitals hold 8.04 electrons, and dxy + dx²−y² − (dxz + dyz)/2 − dz² is +0.09, with z along the axis of Vzz; Ir2's d orbitals hold 8.07 electrons, and dxy + dx²−y² − (dxz + dyz)/2 − dz² is −0.02, with z along the axis of Vzz. These counts move charge from anions to cations, so they compare only between sites with like neighbours, and to about 0.03 electron. A positive imbalance makes Vzz more positive, but uneven p orbitals, which aren't counted, often outweigh it.", "The isomer shift is against Ir metal, from the density at the nucleus by a straight line that is fitted to the measured shifts of 7 sites. So few sites make the known error itself unsure, and five of them are complex ions, which we calculated in salts of our own choice. Any hyperfine field from the 4f moments of Ho is left out."]}, "run_times": {"this_property": ["Our DFT code, r²SCAN single point with electric field gradients (14 atoms, 768 k-points): 1.9 min on 4 vCPUs (Intel Xeon).", "Our DFT code, r²SCAN single point with electric field gradients on a coarser k-mesh as a check (14 atoms, 375 k-points): 85 s on 4 vCPUs (Intel Xeon).", "Our DFT code, r²SCAN single point (14 atoms, 375 k-points): 19 s on 16 vCPUs (AMD EPYC).", "Together these used 18 vCPU-minutes."]}}